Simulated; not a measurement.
{"formula": "AlVCl6", "space_group": "C2/c", "property": "band gap", "method": {"name": "HSE06, without phonons or spin–orbit coupling", "program": "dft", "known_error": "In our tests on 44 magnetic insulators of 3d metals, HSE06 missed the measured gap, mostly an edge of absorption, by 0.7 eV on average, and was usually too wide."}, "notes": ["Whether the gap is direct is judged in the zone of the magnetic cell, which is twice as large as the crystal's primitive cell and folds its bands.", "Excitations within a partly filled d shell can absorb light far below this gap.", "The remaining notes are on the crystal's structure and ground state.", "r²SCAN+U+rVV10 can choose the wrong magnetic order, or give one to a crystal that really has none.", "With a U, an order of the d orbitals can distort a crystal far more than it really does."], "values": {"band_gap_eV": 2.88, "gap_type": "direct", "least_direct_gap_eV": 2.88, "sizes_of_the_largest_moments_within_atomic_spheres_μB": {"V": 1.74}}, "structure": {"cell": {"a": 6.025, "b": 10.375, "c": 11.569, "beta": 90.48}, "sites": [["Al", "4e", 0, 0.1664, 0.25], ["V", "4e", 0, 0.502, 0.25], ["Cl", "8f", 0.1396, 0.3292, 0.3669], ["Cl", "8f", 0.172, 0.0131, 0.3654], ["Cl", "8f", 0.1853, 0.344, 0.8661]], "relaxed_in": "r²SCAN+U+rVV10 (U = 1 eV on V)", "starting_structure": "a guess, made by putting other elements into another crystal's structure, and relaxing or resizing it with learned potentials"}, "ground_state": {"method": "r²SCAN+U+rVV10", "program": "dft", "energy_above_hull_meV_per_atom": 1, "band_gap_eV": 1.48, "magnetic_order": "antiferromagnetic"}, "notes_on_the_results": {"notes": ["The remaining notes are on the crystal's structure and ground state.", "The crystal's relaxation began in space group P-31c with 16 atoms in the primitive cell, and didn't keep that symmetry."]}, "run_times": {"this_property": ["HSE06 single point with band energies (32 atoms, 12 k-points, bands at 4 k-points, spin-polarised): 1.9 min on 32 vCPUs (Intel Xeon)."]}}